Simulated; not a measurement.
{"formula": "La2YInO6", "space_group": "P2_1/c", "property": "lattice thermal conductivity", "of": {"temperature_K": 600}, "method": {"name": "the phonons' Boltzmann equation with three-phonon, four-phonon and isotope scattering, and wave-like tunnelling between branches, on forces from r²SCAN", "program": "The DFT code, phono3py 4.13 and FourPhonon 1.3, with our own scripts for the force constants", "known_error": "In our tests near 300 K, some in PBEsol, crystals that were too anharmonic for this method or had imaginary modes came out at 0.3 to 4 times the measured value."}, "notes": ["The crystal is taken as perfectly ordered, and any mixing of its elements on one kind of site, as in a solid solution, would usually lower the conductivity, and greatly if their masses differ widely.", "An element's sites are numbered in the order in which the structure lists them.", "Wavevectors q are in the reciprocal axes of the conventional cell.", "The remaining notes are on the crystal's structure and ground state.", "The gap in r²SCAN is typically 20 to 30% too narrow, by our tests."], "caution": "Some of these results are doubtful; see the notes after them.", "values": {"conductivity_W_per_m_K": null}, "structure": {"cell": {"a": 5.806, "b": 6.017, "c": 10.169, "beta": 124.36}, "sites": [["La", "4e", 0.2668, 0.0516, 0.7508], ["Y", "2a", 0, 0, 0], ["In", "2d", 0.5, 0, 0.5], ["O", "4e", 0.1321, 0.0521, 0.254], ["O", "4e", 0.2645, 0.6943, 0.0646], ["O", "4e", 0.3742, 0.1995, 0.0643]], "relaxed_in": "r²SCAN", "starting_structure": "a calculated one from the Alexandria database"}, "ground_state": {"method": "r²SCAN", "program": "dft", "energy_above_hull_meV_per_atom": 13, "magnetic_order": "none"}, "notes_on_the_results": {"notes": ["The conductivity isn't settled, since at 600 K the calculated widths of its phonons are on average 8.7% of their frequencies, and we trust this perturbation theory only up to 8%. The fitted force constants give no imaginary phonon.", "The solution itself came to 1.60 W/(m K), as a mean over directions. That and the figures below may be far off, and count as no values. In our tests, crystals that were too anharmonic mostly came out at 0.4 to 0.9 times their measured conductivities, but CuI at 4 times. The force constants were fitted to the forces in 70 randomly displaced supercells, with Born charges found by perturbation theory with r²SCAN.", "By direction, the solution came to 1.62 W/(m K) along a, 1.65 along b and 1.59 along c, and its principal values are 1.54, 1.63 and 1.65. The lowest lies 19° from the normal to a and b.", "The heat capacity is 2.69 MJ/(m³ K). In displacements as large as classical thermal motion's, the cubic forces are 23% of the harmonic ones. The strongest bonds set that figure, which says little of a loosely held atom. Over all the modes, most of which carry little heat, the phonons' widths are on average 8.7% of their frequencies. Four-phonon collisions make 22% of the scattering of those that carry the heat.", "Half of the heat is carried by phonons below 48 cm⁻¹, and nine tenths below 221, in a spectrum that reaches 611. Half is carried by free paths of over 14 nm, in modes that hold 0.35% of the heat capacity. Half is carried by phonons that are faster than 2.7 km/s, and half by those that live longer than 4.3 ps. These medians follow whichever modes still carry the heat, so more scattering can raise them.", "By frequency, in steps of 50 cm⁻¹ from zero, the shares of the heat are 55, 22, 7, 4, 3, 3 and 2%, with 4% above 350. By branch, counted from the lowest at each wavevector, the first 6 carry 22, 24, 27, 2, 1 and 1%, and the other 54 together 24%.", "These are the 8 modes with the largest shares of the heat on this mesh of 315 wavevectors, each with its number of equivalent wavevectors, its frequency, speed and lifetime, and their joint share: branch 3 at q = (0, 1/7, 0), ×2, 48 cm⁻¹, 5.7 km/s, 9.7 ps, 6.0%; branch 3 at q = (1/9, 0, 0), ×2, 45 cm⁻¹, 5.6 km/s, 8.1 ps, 4.1%; branch 3 at q = (1/9, 0, −1/5), ×2, 44 cm⁻¹, 5.8 km/s, 7.3 ps, 3.9%; branch 3 at q = (0, 1/7, 1/5), ×4, 66 cm⁻¹, 5.3 km/s, 4.3 ps, 3.6%; branch 3 at q = (0, 0, 1/5), ×2, 43 cm⁻¹, 5.0 km/s, 7.6 ps, 3.1%; branch 2 at q = (0, 1/7, 0), ×2, 27 cm⁻¹, 3.3 km/s, 15 ps, 3.0%; branch 1 at q = (0, 0, 1/5), ×2, 23 cm⁻¹, 2.9 km/s, 21 ps, 3.0%; branch 1 at q = (1/9, 0, −1/5), ×2, 22 cm⁻¹, 2.9 km/s, 19 ps, 2.5%. The modes nearest Γ also stand for the longer waves that the mesh misses, so their shares, and those of the lowest frequencies, depend on the mesh. The four-phonon rates are sampled at random, so the lifetime and share of a mode that is scattered mostly that way can be far off.", "It would be 19% higher without four-phonon scattering, the same with one isotope of each element, and the same by relaxation times, which treat every collision as resisting the flow. Tunnelling between modes gives 40% of it, or 0.64 W/(m K), which is left out of the shares of the heat above. Our own correction for the longest sound waves, which phono3py's mesh samples poorly, gives 12% of the conductivity. In grains of 100 nm, whose walls scatter every phonon, it is 1.43 W/(m K), or 89% as much. That includes 0.64 W/(m K) of tunnelling, which was calculated again with the walls' scattering added to the modes' widths. Of the heat in those grains, tunnelling aside, half is carried below 53 cm⁻¹ and nine tenths below 253, and the lowest three branches carry 66%. With tunnelling, the conductivity within such a grain is 1.46 W/(m K) along a, 1.45 along b and 1.42 along c. Tunnelling isn't calculated again for the mean values without four-phonon scattering and with one isotope of each element, but is held at 0.64 W/(m K).", "By the fitted force constants, the lowest optical mode at Γ is 77 cm⁻¹, with 57% of its kinetic energy on La, 23% on O (13% on O3) and 12% on Y; and the lowest mode of the waves that double the cell, at q = (1/2, 1/2, 1/2), is 51 cm⁻¹, with 63% of its kinetic energy on La and 21% on O. A mode can be low because its atoms are heavy, so these shares needn't show which atom is held most loosely.", "At 600 K its phonons are strongly damped. Heat then also shifts their frequencies, which is left out, and can change the value by a third or more.", "A separate calculation of its harmonic spectrum, by frozen waves, found no imaginary mode at its own wavevectors."]}, "run_times": {"this_property": ["Drawing of randomly displaced supercells: 2 s on 4 vCPUs (AMD EPYC).", "r²SCAN single point, 64 runs: from 9 s (100 atoms, 2 k-points) to 32 s (100 atoms, 6 k-points) on 16 vCPUs (AMD EPYC), summing to 16 min.", "r²SCAN single point, 10 runs: from 20 s to 32 s (both of those: 60 atoms, 4 k-points) on 4 vCPUs (AMD EPYC), summing to 4.2 min.", "r²SCAN DFPT permittivity and Born charges with their ground state (20 atoms, 36 k-points, further k-points of its own for the field's response): 18 s on 16 vCPUs (AMD EPYC).", "phono3py and FourPhonon, phonon Boltzmann transport with three-phonon scattering and randomly sampled four-phonon processes, after a fit of force constants to given forces (20 atoms, 315 three-phonon q-points): 5.8 min on 16 vCPUs (AMD EPYC).", "Together these used 6.3 vCPU-hours."]}}